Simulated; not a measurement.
{"formula": "Y2Cu2Sn", "space_group": "Cmmm", "property": "electric field gradients and quadrupole couplings", "method": {"name": "r²SCAN", "program": "dft", "known_error": "In our tests on 74 crystals, 83 quadrupole couplings of various elements lay typically 10% from the measured ones, and within 25% four times in five, though small ones can be far off."}, "notes": ["The gradients are for atoms at rest. Vzz is the tensor's principal value of largest size. A coupling is the size of eQVzz/h, for the isotope's tabulated quadrupole moment Q (Stone, IAEA, INDC(NDS)-0833, 2021).", "Spin–orbit coupling is left out, which can move the gradients at and beside Sn. In our tests it moved some heavy elements' by next to nothing, and Bi's in Bi₂Se₃ by over half."], "caution": "Some of these results are doubtful; see the notes after them.", "values": {"sites": {"Y": {"Vzz_1e21_V_per_m2": -1.33, "asymmetry": 0.01}, "Cu": {"Vzz_1e21_V_per_m2": 5.79, "asymmetry": 0.62, "Vzz_axis": "along c", "isotope": "63Cu", "quadrupole_coupling_size_MHz": 30.8, "highest_NQR_line_MHz": 16.4}, "Sn": {"Vzz_1e21_V_per_m2": 15.3, "asymmetry": 0.33}}}, "structure": {"cell": {"a": 4.284, "b": 13.642, "c": 3.633}, "sites": [["Y", "4i", 0, 0.1318, 0], ["Cu", "4j", 0, 0.2975, 0.5], ["Sn", "2c", 0.5, 0, 0.5]], "relaxed_in": "r²SCAN", "starting_structure": "a calculated one from the Alexandria database"}, "ground_state": {"method": "r²SCAN", "program": "dft", "energy_above_hull_meV_per_atom": 42, "magnetic_order": "none"}, "notes_on_the_results": {"notes": ["By Löwdin's projections, Cu's d orbitals hold 9.70 electrons, and dxy + dx²−y² − (dxz + dyz)/2 − dz² is 0.00, with z along the axis of Vzz. These counts move charge from anions to cations, so they compare only between sites with like neighbours, and to about 0.03 electron. A positive imbalance makes Vzz more positive, but uneven p orbitals, which aren't counted, often outweigh it.", "At Y and Sn, a coarser mesh of k-points may change the gradient by up to a quarter, or by 0.04 × 10²¹ V/m² where it is small."]}, "run_times": {"this_property": ["r²SCAN single point with electric field gradients (5 atoms, 3,800 k-points): 19 s on 16 vCPUs (AMD EPYC).", "r²SCAN single point with electric field gradients (5 atoms, 1,800 k-points): 30 s on 4 vCPUs (AMD EPYC).", "r²SCAN single point (5 atoms, 864 k-points): 19 s on 4 vCPUs (AMD EPYC).", "Together these used 8.3 vCPU-minutes."]}}